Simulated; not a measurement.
{"formula": "La2Ga3Ge2", "space_group": "C2/m", "property": "plasma frequency and Fermi velocity", "method": {"name": "r²SCAN", "program": "The DFT code and BoltzTraP2 26.3.1", "known_error": "In our tests on 28 metals, its plasma frequencies missed the measured ones by 13% in the median and were mostly too high, most of all in the magnets Fe and FeSn, at 1.7 and 2.6 times the measured."}, "notes": ["BoltzTraP2 interpolated the bands from 396 irreducible k-points. The sums over the Fermi surface are at 300 K, without spin–orbit coupling. The plasma frequency is Drude's, unscreened. All electrons are taken to have one mean free path λ, which isn't calculated. Correlations that make electrons heavier are left out."], "values": {"plasma_frequency_eV": 3.48, "rms_fermi_velocity_1e5_m_per_s": 5.45, "resistivity_times_mean_free_path_1e-16_ohm_m2": 24.0, "lowest_plasma_frequency_eV": 2.8, "highest_plasma_frequency_eV": 3.91, "resistivity_times_mean_free_path_along_best_axis_1e-16_ohm_m2": 19.6, "resistivity_times_mean_free_path_along_worst_axis_1e-16_ohm_m2": 35.7}, "structure": {"cell": {"a": 11.651, "b": 4.181, "c": 6.624, "beta": 94.77}, "sites": [["La", "4i", 0.3506, 0, 0.2674], ["Ga", "2a", 0, 0, 0], ["Ga", "4i", 0.072, 0, 0.3746], ["Ge", "4i", 0.3529, 0, 0.7831]], "relaxed_in": "r²SCAN", "starting_structure": "a calculated one from the Alexandria database"}, "ground_state": {"method": "r²SCAN", "program": "dft", "energy_above_hull_meV_per_atom": 58, "magnetic_order": "none"}, "notes_on_the_results": {"notes": ["The plasma frequency is 3.91 eV along b, 3.62 at 29° from [101] and 2.80 at 2° from [10−1], with a root mean square of 3.48. On their own k-mesh, these sums have 0.36 states per eV and atom at the Fermi level.", "The resistivity times λ is 19.6 × 10⁻¹⁶ Ω m² along b, 21.7 at 22° from the normal to the ab plane and 35.7 at 6° from [10−1], with a harmonic mean of 24.0."]}, "run_times": {"this_property": ["r²SCAN single point with band energies, 3 runs (7 atoms, 288 k-points): from 9 s (bands at 320 k-points) to 11 s (bands at 396 k-points) on 16 vCPUs (AMD EPYC), summing to 31 s.", "BoltzTraP2, band interpolation and Boltzmann transport, 2 runs (7 atoms, 4 bands): 5 s (137 irreducible k-points) and 5 s (396 irreducible k-points) on 4 vCPUs (AMD EPYC).", "Together these used 8.9 vCPU-minutes."]}}